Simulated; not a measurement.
{"formula": "K2MnV2O7", "space_group": "P-42_1m", "property": "magnetic ground state among collinear orders", "method": {"name": "r²SCAN+U (U = 1.7 eV on Mn and 1 eV on V)", "program": "dft", "known_error": "On oxides and halides with a U in our tests, it told rightly whether a magnet has a net moment or is an antiferromagnet in 158 of 184, missed measured ordered moments by 0.3 μB on average, and gave an order to 10 of 11 that really have none. Its competing phases and elements may have used one too. Put on one zero, their energies agreed within 0.13 meV per atom in nine of ten, but about one magnetic run in fifty ended in another state."}, "notes": ["The moments are spins alone, and a site's is that within a sphere whose radius is about 0.4 of its atom's shortest bond.", "In our tests on oxides of divalent Mn or Ni, the gap in r²SCAN with a U was mostly too narrow, by up to 1.8 eV."], "caution": "Some of these results are doubtful; see the notes after them.", "structure": {"cell": {"a": 8.607, "c": 5.527}, "sites": [["K", "4e", 0.1612, 0.6612, 0.4904], ["Mn", "2a", 0, 0, 0], ["V", "4e", 0.3597, 0.8597, 0.0566], ["O", "2c", 0, 0.5, 0.8401], ["O", "4e", 0.3549, 0.8549, 0.7582], ["O", "8f", 0.0877, 0.1852, 0.8215]], "relaxed_in": "r²SCAN+U (U = 1.7 eV on Mn and 1 eV on V)", "starting_structure": "a calculated one from the Materials Project"}, "values": {"magnetic_order": "antiferromagnetic", "kind_of_order_is_decided_in_this_method": true, "net_moment_μB_per_formula_unit": 0.0, "site_moments_μB": {"Mn": [4.01, -4.01]}, "list_of_orders": [{"order": "spins opposed in all of the Mn–Mn pairs at 5.53 Å and all at 6.09 Å", "energy_meV_per_magnetic_atom": -1.0}, {"order": "the ground state's order (spins opposed in none of the Mn–Mn pairs at 5.53 Å and all at 6.09 Å)", "energy_meV_per_magnetic_atom": -0.9}, {"order": "spins opposed in all of the Mn–Mn pairs at 5.53 Å and half at 6.09 Å", "energy_meV_per_magnetic_atom": -0.5}, {"order": "spins opposed in none of the Mn–Mn pairs at 5.53 Å and half at 6.09 Å", "energy_meV_per_magnetic_atom": -0.4}, {"order": "parallel spins", "energy_meV_per_magnetic_atom": 0}]}, "ground_state": {"method": "r²SCAN+U", "program": "dft", "energy_above_hull_meV_per_atom": 0}, "notes_on_the_results": {"notes": ["By their coarse meshes of k-points, the list's energies can be several meV off.", "Spins are parallel out to 5.53 Å, and opposed in all of the Mn–Mn pairs at 6.09 Å and in all at 8.22 Å. The spins form alternating (100) layers, 4.3 Å apart.", "This is the lowest state found from six collinear starts. The list's distances and energies, per Mn, are from rougher runs with fewer k-points, on the structure relaxed from parallel spins. With the full k-points, and relaxed only where that promised a gain, this state lies 0.8 meV per Mn below parallel spins. Relaxing this order promised next to no gain, so its structure is the one to which the parallel start relaxed. The order that is lowest in the list has no final run to set against this one, so the pattern of the opposed spins is in doubt. The list leaves out further states, from −0.1 up."]}}